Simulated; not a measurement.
{"formula": "V12FeGe3", "space_group": "Pmmm", "property": "electric field gradients and quadrupole couplings", "method": {"name": "r²SCAN", "program": "dft", "known_error": "In our tests on 74 crystals, none a known magnet or with a U, 83 quadrupole couplings lay typically 10% from the measured ones, but small ones can be far off, and in four salts with nearly degenerate d orbitals Fe's Mössbauer splittings were mostly 1.6 to 3 times too large."}, "notes": ["The gradients are for atoms at rest. Vzz is the tensor's principal value of largest size. A coupling is the size of eQVzz/h, for the isotope's tabulated quadrupole moment Q (Stone, IAEA, INDC(NDS)-0833, 2021). A site's number counts its element's sites in the structure's order.", "The gradients are those of the magnetic state, whose order, uneven filling of the orbitals or slight distortion can give a site a gradient or an asymmetry that the structure's symmetry forbids. Where it makes a site's atoms differ, the largest is given. An NQR line leaves out the hyperfine field of that order, which would split it.", "The remaining notes are on the crystal's structure and ground state.", "r²SCAN puts the magnetic metals Cr, Fe and Co too low in energy beside many of their compounds, so one that has been made can seem unstable, most of all where that element is among its competing phases.", "r²SCAN can give a metal moments that are too large, or that the real one lacks, and can choose the wrong order."], "caution": "Some of these results are doubtful; see the notes after them.", "values": {"sites": {"V1": {"Vzz_1e21_V_per_m2": -2.57, "asymmetry": 0.21, "Vzz_axis": "along a", "isotope": "51V", "quadrupole_coupling_size_MHz": 3.23, "highest_NQR_line_MHz": 0.69}, "V2": {"Vzz_1e21_V_per_m2": 2.17, "asymmetry": 0.26, "Vzz_axis": "along b (towards a neighbouring V)", "isotope": "51V", "quadrupole_coupling_size_MHz": 2.73, "highest_NQR_line_MHz": 0.581}, "V3": {"Vzz_1e21_V_per_m2": 4.69, "asymmetry": 0.86, "Vzz_axis": "along c (towards a neighbouring V)", "isotope": "51V", "quadrupole_coupling_size_MHz": 5.9, "highest_NQR_line_MHz": 1.16}, "V4": {"Vzz_1e21_V_per_m2": 0.43, "asymmetry": 0.07, "Vzz_axis": "along a", "isotope": "51V", "quadrupole_coupling_size_MHz": 0.543, "highest_NQR_line_MHz": 0.116}, "V5": {"Vzz_1e21_V_per_m2": 2.15, "asymmetry": 0.8, "Vzz_axis": "along a (towards a neighbouring V)", "isotope": "51V", "quadrupole_coupling_size_MHz": 2.7, "highest_NQR_line_MHz": 0.539}, "Fe": {"Vzz_1e21_V_per_m2": 0.21, "asymmetry": 0.7}, "Ge1": {"Vzz_1e21_V_per_m2": 0.96, "asymmetry": 0.87, "isotope": "73Ge", "quadrupole_coupling_size_MHz": 4.55, "highest_NQR_line_MHz": 0.71}, "Ge2": {"Vzz_1e21_V_per_m2": 0.19, "asymmetry": 0.26, "isotope": "73Ge", "quadrupole_coupling_size_MHz": 0.909, "highest_NQR_line_MHz": 0.151}}}, "structure": {"cell": {"a": 4.707, "b": 4.708, "c": 9.436}, "sites": [["V", "2m", 0, 0.2555, 0], ["V", "2n", 0, 0.2462, 0.5], ["V", "2s", 0.5, 0, 0.1165], ["V", "2s", 0.5, 0, 0.3699], ["V", "4x", 0.2551, 0.5, 0.2454], ["Fe", "1f", 0.5, 0.5, 0], ["Ge", "1h", 0.5, 0.5, 0.5], ["Ge", "2q", 0, 0, 0.2503]], "relaxed_in": "r²SCAN", "starting_structure": "a calculated one from the Alexandria database"}, "ground_state": {"method": "r²SCAN", "program": "dft", "energy_above_hull_meV_per_atom": 7, "magnetic_order": "ferrimagnetic"}, "notes_on_the_results": {"notes": ["By Löwdin's projections, V1's d orbitals hold 4.03 electrons, and dxy + dx²−y² − (dxz + dyz)/2 − dz² is +0.10, with z along the axis of Vzz; V2's d orbitals hold 4.07 electrons, and dxy + dx²−y² − (dxz + dyz)/2 − dz² is −0.14, with z along the axis of Vzz; V3's d orbitals hold 4.08 electrons, and dxy + dx²−y² − (dxz + dyz)/2 − dz² is −0.28, with z along the axis of Vzz. These counts move charge from anions to cations, so they compare only between sites with like neighbours, and to about 0.03 electron. A positive imbalance makes Vzz more positive, but uneven p orbitals, which aren't counted, often outweigh it.", "At Fe, Ge1 and Ge2, a coarser mesh of k-points may change the gradient by up to a quarter, or by 0.04 × 10²¹ V/m² where it is small.", "Where the asymmetry is near 1, Vzz's sign and axis say little."]}, "run_times": {"this_property": ["r²SCAN single point with electric field gradients, 2 runs (16 atoms, spin-polarised): 68 s (448 k-points) and 2.6 min (900 k-points) on 16 vCPUs (AMD EPYC).", "r²SCAN single point (16 atoms, 448 k-points, spin-polarised): 86 s on 16 vCPUs (AMD EPYC).", "Together these used 82 vCPU-minutes."]}}